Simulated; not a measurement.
{"formula": "Ba2Nb3WO12", "space_group": "R-3m", "property": "refractive index and optical absorption", "method": {"name": "r²SCAN+U by independent particles, moved to HSE06's gap, without excitons, local fields, phonons or spin–orbit coupling", "program": "dft", "known_error": "We have no test on magnets, and in our tests on 54 other crystals with direct gaps over 1.2 eV, it missed the refractive index measured below the gap by 3% on average."}, "notes": ["In a magnet one shift for all transitions is crude, and those within an ion's own shell, which colour many such crystals, are missing. If p, d or f levels of W form a band edge, spin–orbit coupling mixes them, which can brighten a weak or forbidden transition, though not one that parity forbids, and can shrink the spread between polarisations.", "Spin–orbit coupling, which is left out, may change the gap and this spectrum.", "The onsets share the error of HSE06's gap. In our one test on a magnet of a 4d or 5d metal HSE06's gap was about 2 eV wider than the measured one, and in 44 magnetic insulators of 3d metals it missed by 0.7 eV on average.", "The remaining notes are on the crystal's structure and ground state.", "The gap in r²SCAN+U may be too narrow, but a U on Mo or W can also open a gap in a crystal that is really a metal.", "The magnetic orders were compared without spin–orbit coupling, which is strong on W, and can change which is lowest.", "r²SCAN+U can choose the wrong magnetic order, or give one to a crystal that really has none.", "A U can give moments to a compound with one d electron that really has none, as it does the metal SrVO₃, and VO₂, whose ions really pair."], "caution": "Some of these results are doubtful; see the notes after them.", "structure": {"cell": {"a": 7.42, "c": 17.767}, "sites": [["Ba", "6c", 0, 0, 0.3267], ["Nb", "9d", 0.5, 0, 0.5], ["W", "3a", 0, 0, 0], ["O", "18h", 0.1225, 0.8775, 0.1931], ["O", "18h", 0.1293, 0.8707, 0.9413]], "relaxed_in": "r²SCAN+U (U = 3 eV on W)", "starting_structure": "a calculated one from the Alexandria database"}, "values": {"refractive_index_at_long_wavelengths": 2.26, "electronic_permittivity": 5.11, "refractive_index_at_589_nm": 2.39, "refractive_index_at_589_nm_by_polarisation": {"across c": 2.37, "along c": 2.45}, "birefringence_at_long_wavelengths": 0.029, "birefringence_at_589_nm": 0.077, "abbe_number": null, "onset_of_direct_absorption_at_1_per_μm_eV": 1.59, "onset_above_band_gap_eV": 0.33, "onset_of_direct_absorption_at_10_per_μm_eV": 3.85, "direct_absorption_at_589_nm_per_μm": 0.96, "efficiency_of_an_ideal_solar_cell_0.5_μm_thick_by_direct_absorption_percent": 15.6}, "ground_state": {"method": "r²SCAN+U", "program": "dft", "energy_above_hull_meV_per_atom": 120, "magnetic_order": "antiferromagnetic"}, "notes_on_the_results": {"notes": ["Every transition is moved down by 0.10 eV, which makes the least direct gap 1.42 eV, as in HSE06. The band gap in HSE06 is 1.26 eV, and without phonons nothing is absorbed between the two.", "The transition across r²SCAN+U's least direct gap is forbidden or nearly so: its Kane energy 2|p|²/m is under 0.01 eV. The first transition at that point whose mean Kane energy is 1 eV or more lies 2.31 eV higher.", "Some polarisation reaches 1 per μm at 1.57 eV, but from 3.28 to 3.66 eV none does, and only at 3.68 eV do they all. By axis, it is first reached at 3.68 eV across c and 1.57 eV along c. In between, the strongest absorption falls back to 0.28 per μm, at 2.73 eV.", "Up to 8 eV, the mean ε₂, smoothed by 0.1 eV, has peaks of 0.54 at 2.3 eV, 0.19 at 3.1 eV, 10 at 4.4 eV and 3.4 at 7.1 eV.", "Light of 589 nm lies above the direct gap, so the index there is the real part of a complex one, which we haven't tested and which can change fast with the wavelength. The mean index doesn't rise from 656 nm to 486, where it is 2.40 and 2.39, so it has no Abbe number.", "Sunlight (AM1.5G) offers 37.1 mA/cm² above the band gap of 1.26 eV, of which a film 500 nm thick on a mirror, with no reflection at its front, absorbs 17.9 by direct transitions. With only the radiative loss of a perfect absorber with that gap, a film's efficiency would be 15.6%.", "A weaker band lies below the main absorption, and the onset at 1 per μm may be either's.", "HSE06 can hold up moments and open a false gap in a compound of a 4d or 5d metal that is really a metal, as many ruthenates and molybdates are.", "The remaining notes are on the crystal's structure and ground state.", "The spins lie 7.3 Å or more apart and hardly couple, so they would be paramagnetic at all but the lowest temperatures.", "The ground state's band edges weren't searched for again with spin–orbit coupling, so its gap with that may be too wide."]}, "run_times": {"this_property": ["HSE06 single point with band energies, 2 runs (36 atoms, 16 k-points, bands at 4 k-points, spin-polarised): 80 to 86 s each on 32 vCPUs (AMD EPYC).", "PBEsol+U single point, 2 runs (36 atoms, 4 k-points, spin-polarised): 10 s each on 4 vCPUs (AMD EPYC).", "PBEsol+U search for the lowest filling of the orbitals (36 atoms, 4 k-points, spin-polarised, light settings): 64 s on 4 vCPUs (AMD EPYC).", "r²SCAN+U single point with independent-particle optics (36 atoms, 98 k-points, 321 bands, k·p interpolation between the k-points, spin-polarised): 2.4 min on 16 vCPUs (AMD EPYC).", "r²SCAN+U single point with independent-particle optics (36 atoms, 98 k-points, 1 k-point for the optics, 113 empty bands, spin-polarised): 26 s on 16 vCPUs (AMD EPYC).", "Together these used 2.3 vCPU-hours."]}}